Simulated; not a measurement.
{"formula": "SrCa2Ir", "space_group": "Cmcm", "property": "plasma frequency and Fermi velocity", "method": {"name": "r²SCAN", "program": "The DFT code and BoltzTraP2 26.3.1", "known_error": "In our tests on 28 metals, its plasma frequencies missed the measured ones by 13% in the median and were mostly too high, most of all in the magnets Fe and FeSn, at 1.7 and 2.6 times the measured."}, "notes": ["BoltzTraP2 interpolated the bands from 968 irreducible k-points. The sums over the Fermi surface are at 300 K, without spin–orbit coupling. The plasma frequency is Drude's, unscreened. All electrons are taken to have one mean free path λ, which isn't calculated. Correlations that make electrons heavier are left out."], "values": {"plasma_frequency_eV": 2.82, "rms_fermi_velocity_1e5_m_per_s": 4.14, "resistivity_times_mean_free_path_1e-16_ohm_m2": 26.3, "lowest_plasma_frequency_eV": 2.63, "highest_plasma_frequency_eV": 3.08, "resistivity_times_mean_free_path_along_best_axis_1e-16_ohm_m2": 22.5, "resistivity_times_mean_free_path_along_worst_axis_1e-16_ohm_m2": 29.4}, "structure": {"cell": {"a": 4.271, "b": 12.529, "c": 9.312}, "sites": [["Sr", "4c", 0, 0.0737, 0.25], ["Ca", "8f", 0, 0.3417, 0.0683], ["Ir", "4c", 0, 0.7522, 0.25]], "relaxed_in": "r²SCAN", "starting_structure": "a calculated one from the Alexandria database"}, "ground_state": {"method": "r²SCAN", "program": "dft", "energy_above_hull_meV_per_atom": 26, "magnetic_order": "none"}, "notes_on_the_results": {"notes": ["The plasma frequency is 3.08 eV along b, 2.74 along a and 2.63 along c, with a root mean square of 2.82. On their own k-mesh, these sums have 0.55 states per eV and atom at the Fermi level.", "The resistivity times λ is 22.5 × 10⁻¹⁶ Ω m² along b, 28.0 along a and 29.4 along c, with a harmonic mean of 26.3."]}, "run_times": {"this_property": ["r²SCAN single point with band energies (8 atoms, 240 k-points, bands at 66 k-points): 24 s on 4 vCPUs (AMD EPYC).", "r²SCAN single point with band energies, 6 runs (8 atoms, 240 k-points): from 11 s (bands at 160 k-points) to 23 s (bands at 968 k-points) on 16 vCPUs (AMD EPYC), summing to 91 s.", "BoltzTraP2, band interpolation and Boltzmann transport, 4 runs (8 atoms, 4 bands): from 3 s (66 irreducible k-points) to 6 s (968 irreducible k-points) on 4 vCPUs (AMD EPYC), summing to 15 s.", "Together these used 27 vCPU-minutes."]}}